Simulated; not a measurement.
{"formula": "Ba2Pd6SbP", "space_group": "R-3m", "property": "orbital make-up of the electronic states", "method": {"name": "r²SCAN, with Löwdin's projections of the states", "program": "our DFT code", "known_error": "In our tests on 61 crystals, our DFT code and VASP agreed within 0.05 eV on a centre and 1 point on a share nine times in ten, but another choice of orbitals often changes a share by 10 to 60% of itself, and typically moves a centre by 0.1 eV, or by 0.3 for an early metal's d and 0.7 for a metal's p."}, "notes": ["Our DFT code projects the states on free atoms' orbitals, made orthogonal by Löwdin's method, and our own script averages over energy, so counts and shares are approximate.", "A shell's centre is the mean energy of the middle 80% of its filled states, over all its element's atoms, and its marks are the means around their 10% and 90% points. Its count includes its share of the bonds, so a formally empty shell has one too.", "Energies are from the Fermi level, and states are counted down to −12 eV, or −17 for Ba 5p, Sb 5s, Sb 5p and P 3p. A shell may have gaps between its marks, so its centre is a mean and needn't be a level. Weight in a distant band can pull a mark far out, and the centre too.", "Densities of states are of both spins, and are converged to about 5%, except beside narrow peaks and in dips. Those at the Fermi level are averaged over about 0.1 eV, so beside a steep edge they take in its tail.", "The rest of the states lies in shells that aren't named, such as most elements' outer s, or in no orbital, as between the atoms. Most metals' empty p shells aren't projected on, so their neighbours' counts and shares take in part of that weight.", "The empty d shell of Ba is projected on for the shares, and not for the counts.", "The d shell of Ba is wide enough to take in part of the neighbours' states, so its weight at the Fermi level can be too high.", "These states are calculated without spin–orbit coupling, which would split Ba 5p and Sb 5p."], "structure": {"cell": {"a": 6.547, "c": 17.937}, "sites": [["Ba", "6c", 0, 0, 0.2804], ["Pd", "18h", 0.1455, 0.8545, 0.1148], ["Sb", "3a", 0, 0, 0], ["P", "3b", 0, 0, 0.5]], "relaxed_in": "r²SCAN", "starting_structure": "a calculated one from the Alexandria database"}, "values": {"filled_shells": {"Ba 5p": {"electrons_per_atom": 6.0, "centre_eV": -13.72, "lower_mark_eV": -13.9, "upper_mark_eV": -13.5}, "Pd 4d": {"electrons_per_atom": 9.4, "centre_eV": -2.84, "lower_mark_eV": -4.6, "upper_mark_eV": -1.5}, "Sb 5s": {"electrons_per_atom": 1.5, "centre_eV": -10.34, "lower_mark_eV": -10.5, "upper_mark_eV": -7.0}, "Sb 5p": {"electrons_per_atom": 3.8, "centre_eV": -3.37, "lower_mark_eV": -5.6, "upper_mark_eV": -0.5}, "P 3p": {"electrons_per_atom": 3.7, "centre_eV": -4.44, "lower_mark_eV": -6.5, "upper_mark_eV": -0.7}}, "states_at_the_fermi_level_per_eV_per_atom": 0.51, "mean_states_per_eV_per_atom_in_ranges_from_the_fermi_level": {"−1.5 to 0 eV": 0.44, "−0.3 to 0 eV": 0.47, "0 to 0.3 eV": 0.31, "0 to 1.5 eV": 0.33}, "shares_at_the_fermi_level_percent": {"Pd 4d": 44, "Sb 5p": 19, "Ba 5d": 13, "P 3p": 8, "Sb 5s": 1, "the rest": 16}, "states_at_the_fermi_level_per_eV_per_atom_of_its_element": {"Ba 5d": 0.34, "Pd 4d": 0.37, "Sb 5s": 0.028, "Sb 5p": 0.95, "P 3p": 0.39}}, "ground_state": {"method": "r²SCAN", "program": "our DFT code", "energy_above_hull_meV_per_atom": 18, "magnetic_order": "none"}, "notes_on_the_results": {"notes": ["Within 1.5 eV of the Fermi level the density of states, per eV and atom and averaged over about 0.1 eV, is highest (0.74) at −0.60 eV. It stays above half of that from −0.78 to +0.08 eV. Within 1.5 eV of the Fermi level it is lowest (0.21) at +0.25 eV."]}, "run_times": {"this_property": ["Our DFT code, r²SCAN single point with density of states, 2 runs (10 atoms, 7×7×7 k-mesh, 12×12×12 k-mesh for the density of states): 23 s each on 16 vCPUs (AMD EPYC).", "Of these, the runs added for the analysis of the shells (methods run: r²SCAN) used 6.1 vCPU-minutes.", "Of these, the runs added for the analysis of the Fermi level (methods run: r²SCAN) used 6.1 vCPU-minutes.", "A calculation may also rest on runs that weren't added for it."]}}